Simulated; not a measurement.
{"formula": "Ba12Ga7O", "space_group": "R-3", "property": "relaxed structure and formation energy", "method": {"name": "r²SCAN", "program": "dft", "known_error": "On alloys and other crystals with few anions or none in our tests, it missed measured formation enthalpies by 0.05 eV per atom and volumes by 1.5% on average. Its competing phases and elements may have used any of our builds. Put on one zero, their energies agreed within 0.13 meV per atom in nine of ten, but about one magnetic run in fifty ended in another state."}, "notes": ["A learned potential took the relaxation's first steps, and DFT finished it. No distortion of lower symmetry was looked for, except any that an order of spins or orbitals brings, so the crystal may be unstable against one.", "The hull is built from a list of measured and predicted phases of these elements, in the same method. Most of those were relaxed by a learned potential and then loosely by DFT, which in a few left the potential's cell as it was.", "The states at the Fermi level are averaged over about 0.1 eV.", "A label such as Ba1 counts that element's sites, in the structure's order.", "The formation energy is relative to bcc Ba, α-Ga and O₂ molecules.", "Our list of phases has no other structure of this formula, so none was compared.", "r²SCAN can give a metal moments that are too large, or that the real one lacks, and can choose the wrong order."], "caution": "Some of these results are doubtful; see the notes after them.", "structure": {"cell": {"a": 16.418, "c": 10.04}, "sites": [["Ba", "18f", 0.0224, 0.8753, 0.6631], ["Ba", "18f", 0.0292, 0.7695, 0.0634], ["Ga", "3a", 0, 0, 0], ["Ga", "18f", 0.0242, 0.5623, 0.0832], ["O", "3b", 0, 0, 0.5]], "relaxed_in": "r²SCAN", "before_relaxation": {"source": "a calculated one from the Alexandria database", "space_group": "R-3", "cell": {"a": 16.596, "c": 10.018}, "sites": [["Ba", "18f", 0.0235, 0.8759, 0.664], ["Ba", "18f", 0.036, 0.7763, 0.0688], ["Ga", "3a", 0, 0, 0], ["Ga", "18f", 0.0363, 0.5743, 0.0683], ["O", "3b", 0, 0, 0.5]]}}, "values": {"formation_energy_eV_per_atom": -0.553, "energy_above_hull_meV_per_atom": 76, "cohesive_energy_eV_per_atom": 2.91, "band_gap_eV": 0.0, "states_at_fermi_level_per_eV_per_atom": 0.35, "unenhanced_sommerfeld_coefficient_mJ_per_K2_per_mol_of_atoms": 0.83, "density_g_per_cm3": 4.57, "volume_Å3_per_atom": 39.06, "magnetic_order": "ferromagnetic", "kind_of_order_is_decided_in_this_method": false, "net_moment_μB_per_formula_unit": 0.97, "dimensions_of_bonding": 3, "is_polar": false, "nearest_neighbours_Å": {"Ga–Ga": 2.45, "Ba–O": 2.79, "Ba–Ga": 3.37}, "neighbours": {"Ba1": "1 O at 2.79 Å, 4 Ga (3 at 3.38 to 3.52 and 1 at 4.06 Å) and 4 Ba (2 at 3.90 and 2 at 3.98 Å)", "Ba2": "5 Ga at 3.37 to 4.09 Å and 4 Ba at 4.24 Å", "Ga1": "12 Ba (6 at 4.06 and 6 at 4.09 Å) [icosahedron]", "Ga2": "1 Ga at 2.45 Å and 7 Ba at 3.37 to 3.95 Å", "O": "6 Ba at 2.79 Å [OBa₆ octahedron]"}, "lowest_mixture_of_other_formulas": [{"formula": "Ba8Ga7", "space_group": "P2_13", "share_of_atoms": 0.75, "formation_energy_eV_per_atom": -0.468, "structure_is_from": "the Materials Project"}, {"formula": "Ba2O", "space_group": "Ibam", "share_of_atoms": 0.15, "formation_energy_eV_per_atom": -1.86, "structure_is_from": "our own calculations"}, {"formula": "Ba", "share_of_atoms": 0.1}], "energy_above_that_mixture_meV_per_atom": 76}, "notes_on_the_results": {"notes": ["A rougher run with slight opposed spins ended close enough in energy to parallel spins that those may not be the lowest, so the kind of order isn't decided.", "In its magnetic order, a distortion strains the crystal by up to 0.4% and shifts atoms by up to 0.08 Å, which is averaged out in the structure that is given."]}, "run_times": {"relaxation_and_ground_state": ["The learned potential PET-MAD, first guess at the structure, which DFT may not use (20 atoms): 14 s on 4 vCPUs (AMD EPYC).", "r²SCAN single point, 6 runs: from 22 s (20 atoms, 54 k-points, light settings) to 1.9 min (20 atoms, 54 k-points, spin-polarised, light settings) on 4 vCPUs, summing to 7.9 min.", "r²SCAN single point, 2 runs (spin-polarised, light settings): 62 s (40 atoms, 32 k-points) and 5.8 min (80 atoms, 16 k-points) on 16 vCPUs.", "r²SCAN relaxation (20 atoms, 4×4×4 k-mesh, spin-polarised, 10 steps): 5.0 min on 16 vCPUs (AMD EPYC).", "r²SCAN relaxation, 4 runs: from 23 s (20 atoms, 5×5×5 k-mesh, spin-polarised, 2 steps) to 22 min (40 atoms, 32 k-points, spin-polarised, 10 steps) on 16 vCPUs, summing to 42 min.", "r²SCAN relaxation, 2 runs: 3 s (20 atoms, 5×5×5 k-mesh, 2 steps) and 16 s (40 atoms, 32 k-points, spin-polarised, 4 steps) on one H100 GPU.", "r²SCAN single point (40 atoms, 32 k-points, spin-polarised, light settings): 14 min on 16 vCPUs (Intel Xeon).", "r²SCAN single point with band energies (40 atoms, 75 k-points, bands at 107 k-points, spin-polarised): 8.5 min on 16 vCPUs (AMD EPYC).", "Together these used 21 vCPU-hours and 19 s of an H100."]}}